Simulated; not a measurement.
{"what": "the Si 2p and O 1s XPS lines at a defect", "defect": "a dangling bond on Si, backed by three Si", "place": "0.6 Å into the Si from interface 1, the upper (001) face of Si under SiO₂", "stack": "Hf₀.₅Zr₀.₅O₂/SiO₂ on Si(001)", "series": ["XPS lines: the dangling bond left at site 104 in a stack of HfO₂/SiO₂ on Si(001), and in stacks of the same bonding, by the high-κ layer's share of Zr", "XPS lines: the dangling bonds of one stack, in a stack of Hf₀.₅Zr₀.₅O₂/SiO₂ on Si(001)"], "model": "The clean cell has 289 atoms and is 10.9 × 10.9 Å in the plane. It repeats 16 Å of Si, 6 Å of amorphous SiO₂, 10 Å of amorphous Hf₀.₅Zr₀.₅O₂ and 6 Å of amorphous SiO₂, with no vacuum. The cell is a periodic stack of 16 Å of Si(001), at its own r²SCAN lattice in the plane, and 10 Å of amorphous Hf₀.₅Zr₀.₅O₂, of about 7.5 g/cm³, with 6 Å of amorphous SiO₂ between them on each side. The channel's two faces have 24 Si–O and 4 Si–H bonds, and 2 Si–Si between their own atoms. The film has just enough oxygen to close every shell. The learned potentials NEP89 and PET-MAD melted the film and cooled it over about 160 ps, with restraints that kept the faces' chosen bonds, the layers and a small dipole, and kept it from crystallising. It was chosen from several such quenches for a clean gap and a weak field in the channel, in r²SCAN, as HfO₂/SiO₂ on Si(001), whose elements were then changed. r²SCAN made and undid 12 defects in it, to let it settle, and relaxed its atoms and its period. A real interface has many local structures, and this is only one model.", "method": "XPS binding energies by ΔSCF in VASP 6.6.1, with plane waves to 420 eV and PAW potentials, in the screened hybrid HSE06, the meta-GGA r²SCAN and the GGA PBEsol, each self-consistent. A binding energy is the total energy with one core electron taken from one atom, less the ground state's, with the atoms held. The valence electrons relax about the hole. The hole is spherical and has no spin, and the other core electrons are frozen, so there are no multiplets, spin–orbit splittings, satellites or widths. The structures were relaxed beforehand in our DFT code's HSE06. The runs have the one k-point (¼, ¼, ¼). The electron leaves the cell, and the hole's periodic images are removed by this study's own solution of Komsa and Pasquarello's model, with the layers' calculated optical permittivities. That leaves a lone hole at its nearest interface, with the thick layer on each side going on for ever, and with any layer of under 8.5 Å between them as it is. No layer has free carriers. The defect has the lowest form that a search found near its site, from starts that were built by rule or proposed by learned potentials. It's named as it was built, and its bonds show what it became. Only a few of the added and near atoms have a hole. Most near ones were picked for a bond to an added atom or for the largest change of their potential in our DFT code, so they aren't typical. Each charge has the spin that a search for lower electronic states found in our DFT code, and keeps it with the hole. Of the charges that stayed at the defect, those given are up to three that HSE06 has lowest as the Fermi level crosses the gap of Si, with the one at its top, and the neutral one of a bare O vacancy. None under −4 was tried, and those over +4 only for some impurities and added protons. The defect's own images are removed by that model too, with static permittivities, and its cell is lined up with the clean stack at the far atoms. The PAW files are H, Hf_sv_GW, O, Si_GW and Zr_sv. VASP's warning from BRMIX comes once, as a charged cell's run starts from neutral atoms' densities, and is harmless there. Where mixing didn't settle, a run went on by direct minimisation, and any error from FEXCP is that first try's.", "known_errors": "Against measurements, this study's HSE06 values (r²SCAN's at metals) were off on average by 0.32 eV (28.4%) in 55 shifts of atoms at interfaces or defects (with the right sign in 50 of the 51 of 0.3 eV or more), 0.33 eV (12.1%) in 16 shifts between layers (with the right sign in 16 of the 16 of 0.3 eV or more) and 0.42 eV (42% of a typical shift of 1 eV) in 38 lines counted from another element's or from a metal's Fermi level. Our marks are 25% with nine right signs in ten for each of the first two groups, and 0.5 eV for the third. By those, the first misses. Without GeO₂'s values, whose miss led us to change Ge's PAW file, the first group was 0.29 eV (26.6%) off, and the first misses. 49 more measured values have no calculated one. A measured peak's assignment to a bonding is itself often inferred, and some were measured on another shell, as Ga's and Ge's 3d. Of the shifts in the first two groups, Si's 36 were 0.20 eV (10.8%) off; O's 12 were 0.50 eV (32.1%) off. As a test of the frozen core, HSE06's shifts between gas molecules were set against all-electron ΔSCF in PySCF: Si 2p was, on average over 5 shifts, 0.26 eV (12%) too large; O 1s was, on average over 15 shifts, 0.02 eV (1%) off. In r²SCAN, a cell of twice the area moved six shifts in three clean stacks by up to 0.04 eV (4% of a shift of 1 eV), and a 4 × 4 mesh of k-points by up to 0.01. A shift between two layers includes this model's interface dipole. Its error can only be judged from the band offsets, which have the functional's own error too. In our DFT code's HSE06 its barrier for holes from Si into amorphous SiO₂, as a mean over its interfaces, is 0.60 eV (13%) under the median of 4 laboratories' measurements. Over this study's defects the size checks average 0.02, 0.03 and 0.07 eV at charges 0, ±1 and ±2 (about 9, 3 and 6% of the initial-state changes), though far-reaching forms have none. At ±3 and ±4, where few have one, the correction for the defect's images averages 0.4 eV (25%). No higher charge has one, so those are the least sure. ", "notes": ["An unpaired electron splits the lines of the atoms that it lies on, and the values are of the mean.", "A hole and its periodic images can pull an empty level under the filled ones, and the lowest state then has electrons in that level, which sudden photoemission need not put there. Where that happened or was likely, or the run didn't settle, the value is instead that of the state which direct minimisation reaches from the ground state's orbitals, with no empty bands, of which VASP warns. That is so in HSE06, r²SCAN and PBEsol for O270 in the clean stack, and in r²SCAN and PBEsol for O196 in the clean stack and O142 in the clean stack.", "No value is given where it wasn't run, as r²SCAN's hole had drawn electrons into an empty level. That is so in HSE06 for Si93 in charge 0.", "No value is given where the hole pulls an empty level under the filled ones, and draws electrons into it, which sudden photoemission need not do. That is so in r²SCAN and PBEsol for Si93 in charge 0."], "conventions": "A shift is positive where the binding energy is higher, and counts from a layer's mean line in the clean stack: Si 2p from that of the Si and O 1s from that of the amorphous SiO₂ between interfaces 1 and 2. A mean line is that of the layer's regular inner atoms, with their mean initial state and the mean screening of up to three of them. A shift's initial-state part is that of the core's Kohn–Sham level in the ground state, and its final-state part is the rest, which comes from how the hole is screened. Each binding energy is calculated as a difference from the same line in a gas, and put on an absolute scale by the measured Si 2p at 107.3 eV in SiH₄ (as given in Ozaki, arXiv:1607.05544, 2016) and O 1s at 539.9 eV in H₂O (as given in Huang, J. Chem. Theory Comput., 20, 7990, 2024). A shift uses no measured value. The valence edge of Si is its bulk's, at the layer's middle in the clean stack, in each functional's own bands, and a crystal's includes spin–orbit coupling. Its distance from this cell's last filled level is our DFT code's, with r²SCAN's for PBEsol. A measurement from the Fermi level is higher by that level's height over the edge. An IAO charge is an atom's charge in our DFT code's intrinsic atomic orbitals, in HSE06, without the hole. Atoms keep their numbers in the clean stack. A depth counts from the plane that divides two layers, which an interface's own atoms can lie on either side of. Interface 1 is the upper (001) face of Si under SiO₂. Interface 2 is the first interface of SiO₂ with Hf₀.₅Zr₀.₅O₂. Interface 3 is the second interface of SiO₂ with Hf₀.₅Zr₀.₅O₂. Interface 4 is the lower (001) face of Si under SiO₂. Added atoms follow the last. A change is an atom's binding energy with the defect, less its own in the clean stack. Places in Å count from the defect's centre, with z across the layers. A size check is what a cell of twice the area, relaxed again, would add to a line's initial-state part, going by the potential at that atom in our DFT code's HSE06. The values don't include it.", "mean_lines_of_the_clean_stack": [{"line": "Si 2p", "layer": "Si", "inner_atoms": 64, "of_which_a_hole_counts_in_the_mean": 1, "shift_eV": "the zero", "Si 2p binding energy from the valence edge of Si, eV": {"HSE06": 99.13, "r²SCAN": 99.28, "PBEsol": 99.59}, "standard_deviation_of_their_initial_state_shifts_in_PBEsol_eV": 0.07, "slope_of_the_layer's_initial_state_shifts_along_z_in_PBEsol_eV_per_nm": 0.03, "part of the line that is screening by the other layers, in the continuum model, eV": 0.02}, {"line": "Si 2p", "layer": "amorphous SiO₂ between interfaces 1 and 2", "inner_atoms": 9, "of_which_a_hole_counts_in_the_mean": 3, "shift_eV": {"HSE06": 3.72, "r²SCAN": 3.81, "PBEsol": 3.43}, "Si 2p binding energy from the valence edge of Si, eV": {"HSE06": 102.85, "r²SCAN": 103.09, "PBEsol": 103.02}, "standard_deviation_of_their_initial_state_shifts_in_PBEsol_eV": 0.22, "slope_of_the_layer's_initial_state_shifts_along_z_in_PBEsol_eV_per_nm": -0.39, "part of the line that is screening by the other layers, in the continuum model, eV": -0.54}, {"line": "O 1s", "layer": "amorphous SiO₂ between interfaces 1 and 2", "inner_atoms": 14, "of_which_a_hole_counts_in_the_mean": 3, "shift_eV": "the zero", "O 1s binding energy from the valence edge of Si, eV": {"HSE06": 531.98, "r²SCAN": 532.29, "PBEsol": 532.45}, "standard_deviation_of_their_initial_state_shifts_in_PBEsol_eV": 0.16, "slope_of_the_layer's_initial_state_shifts_along_z_in_PBEsol_eV_per_nm": -0.39, "part of the line that is screening by the other layers, in the continuum model, eV": -0.53}, {"line": "O 1s", "layer": "amorphous Hf₀.₅Zr₀.₅O₂", "inner_atoms": 27, "of_which_a_hole_counts_in_the_mean": 3, "shift_eV": {"HSE06": -1.46, "r²SCAN": -1.52, "PBEsol": -1.44}, "O 1s binding energy from the valence edge of Si, eV": {"HSE06": 530.52, "r²SCAN": 530.77, "PBEsol": 531.01}, "standard_deviation_of_their_initial_state_shifts_in_PBEsol_eV": 0.22, "slope_of_the_layer's_initial_state_shifts_along_z_in_PBEsol_eV_per_nm": 0.14, "part of the line that is screening by the other layers, in the continuum model, eV": 0.01}, {"line": "Si 2p", "layer": "amorphous SiO₂ between interfaces 3 and 4", "inner_atoms": 8, "of_which_a_hole_counts_in_the_mean": 3, "shift_eV": {"HSE06": 3.92, "r²SCAN": 4.01, "PBEsol": 3.6}, "Si 2p binding energy from the valence edge of Si, eV": {"HSE06": 103.05, "r²SCAN": 103.29, "PBEsol": 103.19}, "standard_deviation_of_their_initial_state_shifts_in_PBEsol_eV": 0.53, "slope_of_the_layer's_initial_state_shifts_along_z_in_PBEsol_eV_per_nm": -0.11, "part of the line that is screening by the other layers, in the continuum model, eV": -0.56}, {"line": "O 1s", "layer": "amorphous SiO₂ between interfaces 3 and 4", "inner_atoms": 16, "of_which_a_hole_counts_in_the_mean": 3, "shift_eV": {"HSE06": 0.0, "r²SCAN": -0.01, "PBEsol": -0.03}, "O 1s binding energy from the valence edge of Si, eV": {"HSE06": 531.97, "r²SCAN": 532.28, "PBEsol": 532.43}, "standard_deviation_of_their_initial_state_shifts_in_PBEsol_eV": 0.32, "slope_of_the_layer's_initial_state_shifts_along_z_in_PBEsol_eV_per_nm": -0.11, "part of the line that is screening by the other layers, in the continuum model, eV": -0.56}], "the_same_atoms_in_the_clean_stack": [{"atom": "Si93", "place": "0.5 Å into the Si from interface 1", "bonds_angstrom": {"H104": 1.491, "Si82": 2.368, "Si87": 2.377, "Si92": 2.434}, "iao_charge": 0.07, "Si 2p shift, eV": {"HSE06": 0.25, "r²SCAN": 0.26, "PBEsol": 0.19}, "parts_of_PBEsol's_shift_eV": {"initial_state": -0.02, "final_state": 0.21}}, {"atom": "O103", "place": "1.0 Å into the amorphous SiO₂ from interface 1", "bonds_angstrom": {"Si275": 1.635, "Si92": 1.668}, "bond_angles_degrees": [141], "iao_charge": -0.9, "O 1s shift, eV": {"HSE06": -0.68, "r²SCAN": -0.68, "PBEsol": -0.67}, "parts_of_PBEsol's_shift_eV": {"initial_state": 0.09, "final_state": -0.76}}], "with_the_defect": [{"charge": "0", "net_spin_moment_mu_B": 1, "hirshfeld_spins_in_dft's_HSE06": {"Si93": 0.59}, "Fermi levels at which our DFT code's HSE06 has it lowest of the charges that stayed at the defect, in eV over the valence edge of Si where that layer comes nearest, in a gap of 1.13 eV": [0.0, 0.82], "place": "0.6 Å into the Si from interface 1", "atoms_with_a_hole": [{"atom": "Si93", "which": "0.0 Å from the defect's centre", "place": "0.6 Å into the Si from interface 1", "bonds_angstrom": {"Si82": 2.348, "Si87": 2.359, "Si92": 2.415}, "bond_angles_degrees": [106, 111, 112], "iao_charge": -0.04, "size_check_eV": -0.01}, {"atom": "O103", "which": "3.4 Å from the defect's centre", "place": "1.0 Å into the amorphous SiO₂ from interface 1", "bonds_angstrom": {"Si275": 1.636, "Si92": 1.666}, "bond_angles_degrees": [141], "iao_charge": -0.9, "O 1s shift, eV": {"HSE06": -0.68, "r²SCAN": -0.7, "PBEsol": -0.74}, "parts_of_PBEsol's_shift_eV": {"initial_state": 0.08, "final_state": -0.82}, "change_eV": {"HSE06": -0.01, "r²SCAN": -0.02, "PBEsol": -0.07}, "parts_of_PBEsol's_change_eV": {"initial_state": 0.0, "final_state": -0.07}, "size_check_eV": 0.0}], "near_atoms_angstrom": {"Si93": [0.0, 0.0, 0.0], "Si82": [-0.79, 1.84, -1.22], "Si87": [1.95, -0.88, -0.99], "Si92": [-1.81, -1.6, 0.07], "Si79": [0.6, -2.18, -2.5], "O103": [-2.58, -1.7, 1.54], "Si74": [-2.11, 0.61, -2.74], "Si84": [-0.82, -3.45, -1.09], "Si83": [-3.42, -0.76, -1.4], "Si90": [-2.45, 3.05, -0.08], "O98": [-3.51, 1.92, 0.45], "Si96": [3.17, -2.52, 0.33], "Si68": [-0.72, -0.83, -3.93], "Si78": [3.26, 0.49, -2.45], "Si77": [0.6, 3.26, -2.49], "O99": [1.99, -3.59, 0.62], "O105": [3.1, 2.73, 1.38]}, "PBEsol's initial-state changes of the near atoms' lines, with no hole, eV": {"Si93 2p": 0.19, "Si82 2p": 0.04, "Si87 2p": 0.06, "Si92 2p": 0.02, "Si79 2p": 0.05, "O103 1s": 0.0, "Si74 2p": 0.03, "Si84 2p": 0.01, "Si83 2p": 0.01, "Si90 2p": 0.02, "O98 1s": 0.01, "Si96 2p": 0.0, "Si68 2p": 0.0, "Si78 2p": 0.01, "Si77 2p": 0.01, "O99 1s": 0.01, "O105 1s": 0.0}}, {"charge": "−1", "net_spin_moment_mu_B": 0, "Fermi levels at which our DFT code's HSE06 has it lowest of the charges that stayed at the defect, in eV over the valence edge of Si where that layer comes nearest, in a gap of 1.13 eV": [0.82, 1.13], "place": "0.2 Å into the Si from interface 1", "atoms_with_a_hole": [{"atom": "Si93", "which": "0.0 Å from the defect's centre", "place": "0.2 Å into the Si from interface 1", "bonds_angstrom": {"Si82": 2.392, "Si87": 2.404, "Si92": 2.435}, "bond_angles_degrees": [97, 100, 102], "iao_charge": -0.32, "Si 2p shift, eV": {"HSE06": -1.25, "r²SCAN": -1.22, "PBEsol": -1.05}, "parts_of_PBEsol's_shift_eV": {"initial_state": -1.0, "final_state": -0.05}, "change_eV": {"HSE06": -1.5, "r²SCAN": -1.47, "PBEsol": -1.24}, "parts_of_PBEsol's_change_eV": {"initial_state": -0.99, "final_state": -0.25}, "size_check_eV": 0.01}, {"atom": "O103", "which": "3.4 Å from the defect's centre", "place": "1.0 Å into the amorphous SiO₂ from interface 1", "bonds_angstrom": {"Si275": 1.622, "Si92": 1.692}, "bond_angles_degrees": [140], "iao_charge": -0.9, "O 1s shift, eV": {"HSE06": -1.23, "r²SCAN": -1.21, "PBEsol": -1.12}, "parts_of_PBEsol's_shift_eV": {"initial_state": -0.36, "final_state": -0.76}, "change_eV": {"HSE06": -0.55, "r²SCAN": -0.53, "PBEsol": -0.44}, "parts_of_PBEsol's_change_eV": {"initial_state": -0.45, "final_state": 0.01}, "size_check_eV": -0.01}], "near_atoms_angstrom": {"Si93": [0.0, 0.0, 0.0], "Si82": [-0.84, 1.64, -1.53], "Si87": [1.76, -0.96, -1.33], "Si92": [-1.8, -1.62, -0.3], "O103": [-2.66, -1.81, 1.14], "Si79": [0.53, -2.29, -2.87], "Si74": [-2.18, 0.51, -3.1], "Si90": [-2.51, 2.91, -0.49], "Si84": [-0.91, -3.53, -1.46], "Si83": [-3.47, -0.88, -1.77], "Si96": [3.06, -2.6, -0.08], "O98": [-3.6, 1.82, 0.06], "O105": [3.02, 2.63, 0.99], "O99": [1.91, -3.72, 0.23], "Si78": [3.14, 0.35, -2.81], "Si77": [0.49, 3.1, -2.84], "O101": [-2.12, 3.74, 0.87]}, "PBEsol's initial-state changes of the near atoms' lines, with no hole, eV": {"Si93 2p": -0.99, "Si82 2p": -0.42, "Si87 2p": -0.43, "Si92 2p": -0.53, "O103 1s": -0.45, "Si79 2p": -0.37, "Si74 2p": -0.37, "Si90 2p": -0.32, "Si84 2p": -0.35, "Si83 2p": -0.34, "Si96 2p": -0.32, "O98 1s": -0.3, "O105 1s": -0.17, "O99 1s": -0.3, "Si78 2p": -0.27, "Si77 2p": -0.27, "O101 1s": -0.21}}], "agreement_of_the_functionals_on_the_changes": {"margin": 0.1, "all methods": {"on_each_atom's_sign": {"agree": 2, "disagree": 0, "too_close_to_tell": 1}, "on_each_pair's_order": {"agree": 3, "disagree": 0}}, "r²SCAN against HSE06": {"on_each_atom's_sign": {"agree": 2, "disagree": 0, "too_close_to_tell": 1}, "on_each_pair's_order": {"agree": 3, "disagree": 0}, "mean_difference": 0.0133, "mean_absolute_difference_as_percent_of_the_mean_size": 2.9, "mean_absolute_difference_in_changes_between_atoms_as_percent_of_their_mean_size": 2.7}, "PBEsol against HSE06": {"on_each_atom's_sign": {"agree": 2, "disagree": 0, "too_close_to_tell": 1}, "on_each_pair's_order": {"agree": 3, "disagree": 0}, "mean_difference": 0.103, "mean_absolute_difference_as_percent_of_the_mean_size": 20.9, "mean_absolute_difference_in_changes_between_atoms_as_percent_of_their_mean_size": 21.5}}, "median minutes for one hole on 32 CPUs, with each functional starting from the last one's orbitals": {"PBEsol": 7.8, "r²SCAN": 8.8, "HSE06": 58.1}, "run_times": ["single points of the ground state in VASP, in PBEsol, then r²SCAN, then HSE06, 3 runs (288 to 289 atoms): 3,769 to 13,099 s each on 32 vCPUs (AMD EPYC, Intel Xeon).", "single points with a core hole in VASP, in PBEsol, then r²SCAN, then HSE06, 21 runs (288 to 289 atoms): 3,311 to 9,223 s each on 32 vCPUs (AMD EPYC, Intel Xeon).", "single points with a core hole and no empty bands in VASP, from PBEsol's ground state, in PBEsol, then r²SCAN, then HSE06 (289 atoms): 13,271 s on 32 vCPUs (AMD EPYC).", "single points with a core hole and no empty bands in VASP, from PBEsol's ground state, in PBEsol, then r²SCAN, 2 runs (289 atoms): 1,214 to 1,228 s each on 32 vCPUs (AMD EPYC).", "single points with a core hole in VASP, in PBEsol, then r²SCAN (288 atoms): 2,730 s on 32 vCPUs (AMD EPYC)."]}